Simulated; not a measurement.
{"formula": "Ca2AgGaN", "space_group": "P2_1/m", "property": "electric field gradients and quadrupole couplings", "method": {"name": "r²SCAN", "program": "dft", "known_error": "In our tests on 74 crystals, 83 quadrupole couplings of various elements lay typically 10% from the measured ones, and within 25% four times in five, though small ones can be far off."}, "notes": ["The gradients are for atoms at rest. Vzz is the tensor's principal value of largest size. A coupling is the size of eQVzz/h, for the isotope's tabulated quadrupole moment Q (Stone, IAEA, INDC(NDS)-0833, 2021). A site's number counts its element's sites in the structure's order."], "caution": "Some of these results are doubtful; see the notes after them.", "values": {"sites": {"Ca1": {"Vzz_1e21_V_per_m2": -0.85, "asymmetry": 0.73, "isotope": "43Ca", "quadrupole_coupling_size_MHz": 0.843, "highest_NQR_line_MHz": 0.17}, "Ca2": {"Vzz_1e21_V_per_m2": 3.21, "asymmetry": 0.11, "isotope": "43Ca", "quadrupole_coupling_size_MHz": 3.16, "highest_NQR_line_MHz": 0.677}, "Ag": {"Vzz_1e21_V_per_m2": 2.4, "asymmetry": 0.37}, "Ga": {"Vzz_1e21_V_per_m2": -13.4, "asymmetry": 0.11, "Vzz_axis": "towards a neighbouring N", "isotope": "69Ga", "quadrupole_coupling_size_MHz": 55.5, "highest_NQR_line_MHz": 27.8}, "N": {"Vzz_1e21_V_per_m2": 3.22, "asymmetry": 0.05, "isotope": "14N", "quadrupole_coupling_size_MHz": 1.59, "highest_NQR_line_MHz": 1.21}}}, "structure": {"cell": {"a": 7.394, "b": 3.621, "c": 8.139, "beta": 115.34}, "sites": [["Ca", "2e", 0.1807, 0.25, 0.1615], ["Ca", "2e", 0.7344, 0.25, 0.1723], ["Ag", "2e", 0.4265, 0.25, 0.5999], ["Ga", "2e", 0.9169, 0.25, 0.5724], ["N", "2e", 0.0469, 0.25, 0.8357]], "relaxed_in": "r²SCAN", "starting_structure": "a calculated one from the Alexandria database"}, "ground_state": {"method": "r²SCAN", "program": "dft", "energy_above_hull_meV_per_atom": 73, "magnetic_order": "none"}, "notes_on_the_results": {"notes": ["By Löwdin's projections, Ga's p orbital along the axis of Vzz holds 0.69 electrons, and the two across it 0.71 each on average. These counts move charge from anions to cations, so they compare only between sites with like neighbours, and to about 0.03 electron. In our tests an imbalance of under 0.2 electron followed the gradient poorly.", "At Ca1, Ca2, Ag and N, a coarser mesh of k-points may change the gradient by up to a quarter, or by 0.04 × 10²¹ V/m² where it is small."]}, "run_times": {"this_property": ["r²SCAN single point with electric field gradients, 2 runs (10 atoms): 22 s (1,008 k-points) and 34 s (2,090 k-points) on 16 vCPUs (AMD EPYC).", "r²SCAN single point (10 atoms, 420 k-points): 16 s on 16 vCPUs (AMD EPYC).", "Together these used 19 vCPU-minutes."]}}